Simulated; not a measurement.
{"formula": "CaLaAuSn", "space_group": "F-43m", "property": "optical response and colour of a metal", "method": {"name": "r²SCAN", "program": "dft", "known_error": "In our tests on 21 metals, its reflectance near 633 nm missed the measured one by 4 percentage points in the median, but by 19 to 28 in copper, TiN and AuAl₂, and in an earlier test by 38 in VN."}, "notes": ["The spectrum is that of independent particles, without local fields or spin–orbit coupling. The free electrons' damping isn't calculated, but taken as 0.1 eV. The transitions between bands are smeared by 0.1 eV, and their lifetimes, which would smooth peaks and dips, are left out.", "A reflectance is a flat surface's at normal incidence, and the colour is that of its mirror reflection in daylight. They and ε are means over polarisations. The film is free-standing and has that mean ε, and the sunlight is AM1.5G. The sphere is far smaller than the wavelength, and a value for a range is a mean over photon energy. The dip is the lowest clear local minimum from 390 to 750 nm, and its place is only rough.", "r²SCAN puts the filled d bands of Au too high, so any transitions from them begin too low, in a true metal by some tenths of an eV. r²SCAN misplaces the f levels of La, so the transitions from or to them are unreliable."], "caution": "Some of these results are doubtful; see the notes after them.", "values": {"unscreened_plasma_energy_of_free_electrons_eV": null, "lowest_plasmon_eV": null, "interband_onset_eV": null, "reflectance_percent": {"450 nm": 60, "550 nm": 58, "633 nm": 49, "650 nm": 48}, "permittivity_at_633_nm": {"ε1": 4.2, "ε2": 18}, "dip_in_reflectance": {"wavelength_nm": 690, "reflectance_percent": 47}, "interband_ε2": {"0.5 eV": 130, "0.75 eV": 40, "1 eV": 30, "1.25 eV": 33, "1.5 eV": 20, "2 eV": 19, "3 eV": 7.5, "5 eV": 5.9}, "colour_CIELAB": {"L*": 79, "a*": -4, "b*": -4, "C*": 5}, "sunlight_absorbed_by_an_opaque_piece_percent": 43, "daylight_through_a_10_nm_film_percent": 22, "absorption_of_a_small_sphere_in_water_um2_per_um3": {"400 to 700 nm": 19, "700 to 1350 nm": 6.4}, "mean_interband_ε2_from_800_to_2500_nm": 40}, "structure": {"cell": {"a": 7.637}, "sites": [["Ca", "4a", 0, 0, 0], ["La", "4b", 0.5, 0.5, 0.5], ["Au", "4c", 0.25, 0.25, 0.25], ["Sn", "4d", 0.75, 0.75, 0.75]], "relaxed_in": "r²SCAN", "starting_structure": "a calculated one from the Alexandria database"}, "ground_state": {"method": "r²SCAN", "program": "dft", "energy_above_hull_meV_per_atom": 37, "magnetic_order": "none"}, "notes_on_the_results": {"notes": ["In this method it is a semimetal, whose few free carriers depend on how the Fermi level is smeared. Their plasma energy comes out about 1.4 eV, which is too rough to count as a value, and the plasmon gets none either.", "Up to 8 eV, the mean ε₂ of the transitions between bands has local peaks of 146 at 0.4 eV, 22 at 2.2 eV and 8.4 at 5.6 eV. It is already over 1 at 0.3 eV, the lowest energy that is looked at, so no onset is given.", "Between 0.5 and 5 eV, a small sphere of it in water absorbs with its most prominent peak at 3.28 eV, where its cross-section for each volume is 65 μm² per μm³ and ε is −2.6 + 5.2i. The sphere's plasmon needs ε₁ near −3.5 and a small ε₂.", "The remaining notes are on the crystal's structure and ground state.", "The ground state's bands, in r²SCAN, touch or overlap only slightly, and that functional can close a real gap."]}, "run_times": {"this_property": ["r²SCAN single point with independent-particle optics (4 atoms, 8×8×8 k-mesh, 76 bands, k·p interpolation between the k-points): 30 s on 4 vCPUs (AMD EPYC)."]}}